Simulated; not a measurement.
{"formula": "Sm3Ru2Ge2", "space_group": "Pbcm", "property": "electric field gradients and quadrupole couplings", "method": {"name": "r²SCAN", "program": "our DFT code", "known_error": "In our tests on 74 crystals, 83 quadrupole couplings of various elements lay typically 10% from the measured ones, and within 25% four times in five, though small ones can be far off."}, "notes": ["The gradients are for atoms at rest. Vzz is the tensor's principal value of largest size. A coupling is the size of eQVzz/h, for the isotope's tabulated quadrupole moment Q (Stone, IAEA, INDC(NDS)-0833, 2021). A site's number counts its element's sites in the structure's order.", "In our tests on five metals of lanthanides with 4f in the core, each relaxed in both codes, our DFT code's and VASP's gradients at atoms other than the lanthanide and Pt differed by up to a quarter, and small ones and their asymmetries by more.", "Any hyperfine field from the 4f moments of Sm is left out.", "The remaining notes are on the crystal's structure and ground state.", "Sm is calculated as trivalent, with its 4f electrons held in the core, so their moment and levels are left out. Its PAW file is pslibrary's, regenerated with an added f projector that was set by agreement with VASP."], "caution": "Some of these results are doubtful; see the notes after them.", "structure": {"cell": {"a": 5.63, "b": 7.841, "c": 13.621}, "sites": [["Sm", "4d", 0.1278, 0.2342, 0.25], ["Sm", "8e", 0.3488, 0.5964, 0.0988], ["Ru", "8e", 0.1473, 0.5307, 0.5902], ["Ge", "4c", 0.1178, 0.25, 0], ["Ge", "4d", 0.366, 0.8864, 0.25]], "relaxed_in": "r²SCAN", "starting_structure": "a measured one from the Crystallography Open Database"}, "values": {"sites": {"Sm1": {"Vzz_1e21_V_per_m2": null}, "Sm2": {"Vzz_1e21_V_per_m2": null}, "Ru": {"Vzz_1e21_V_per_m2": 15.8, "asymmetry": 0.47, "isotope": "101Ru", "quadrupole_coupling_size_MHz": 176, "highest_NQR_line_MHz": 50.8}, "Ge1": {"Vzz_1e21_V_per_m2": -7.45, "asymmetry": 0.26, "Vzz_axis": "at 16° to its shortest bond (to Ru)", "isotope": "73Ge", "quadrupole_coupling_size_MHz": 35.3, "highest_NQR_line_MHz": 5.85}, "Ge2": {"Vzz_1e21_V_per_m2": 4.28, "asymmetry": 0.31, "Vzz_axis": "at 89° to its shortest bond (to Ru)", "isotope": "73Ge", "quadrupole_coupling_size_MHz": 20.3, "highest_NQR_line_MHz": 3.36}}}, "ground_state": {"method": "r²SCAN", "program": "our DFT code", "energy_above_hull_meV_per_atom": 7, "magnetic_order_without_4f_moments": "none"}, "notes_on_the_results": {"notes": ["In 10²¹ V/m², Vzz comes out as +10.1 (asymmetry 0.75) at Sm1 and +15.3 (asymmetry 0.95) at Sm2. That isn't given as a value, since the 4f electrons are frozen as a round shell, which leaves out their own gradient.", "By Löwdin's projections, Ge1's p orbital along the axis of Vzz holds 1.01 electrons, and the two across it 0.98 each on average; Ge2's p orbital along the axis of Vzz holds 1.02 electrons, and the two across it 1.07 each on average. These counts move charge from anions to cations, so they compare only between sites with like neighbours, and to about 0.03 electron. In our tests an imbalance of under 0.2 electron followed the gradient poorly.", "At Ru, a coarser mesh of k-points may change the gradient by up to a quarter, or by 0.04 × 10²¹ V/m² where it is small.", "Where the asymmetry is near 1, Vzz's sign and axis say little."]}, "run_times": {"this_property": ["Our DFT code, r²SCAN single point with electric field gradients, 2 runs (28 atoms): 28 s (108 k-points) and 42 s (168 k-points) on 16 vCPUs (AMD EPYC).", "Our DFT code, r²SCAN single point (28 atoms, 150 k-points): 61 s on 16 vCPUs (AMD EPYC).", "Together these used 35 vCPU-minutes."]}}